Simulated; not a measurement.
{"formula": "Ca2CuFeO3Se", "space_group": "P4/nmm", "property": "Bader charges", "method": {"name": "r²SCAN, with Bader's analysis of the density", "program": "our DFT code", "known_error": "In our tests on over 100 crystals, our DFT code's and VASP's mean charges of an element differed by 0.01 e in the median, and by about 0.3 e at most, in perchlorates, where our DFT code's match a calculation with all the electrons."}, "notes": ["Sites are numbered by element in the order of the structure's list, and are given only where an element's atoms differ by 0.05 e or more.", "A Bader charge is not an oxidation state: in a salt it's usually smaller, and in an alloy it also counts how the atoms share the space.", "Our own script averages the atoms' charges, and gives any maximum of the density on a bond between two like atoms of a non-metal or metalloid to those atoms.", "The remaining notes are on the crystal's structure and ground state.", "r²SCAN can choose the wrong magnetic order, or give one to a crystal that really has none."], "caution": "The crystal's structure or ground state is in some doubt; see the notes after the results.", "values": {"mean_charges_e": {"Ca": 1.57, "Cu": 0.34, "Fe": 1.72, "O": -1.37, "Se": -1.08}, "charges_of_unlike_sites_e": {"Ca1": 1.54, "Ca2": 1.6}, "mean_basin_volumes_Å3": {"Ca": 12.2, "Cu": 13.0, "Fe": 7.9, "O": 13.8, "Se": 25.9}}, "structure": {"origin_choice": 2, "cell": {"a": 3.835, "c": 15.341}, "sites": [["Ca", "2c", 0.25, 0.25, 0.199], ["Ca", "2c", 0.25, 0.25, 0.4158], ["Cu", "2a", 0.75, 0.25, 0], ["Fe", "2c", 0.25, 0.25, 0.6836], ["O", "2c", 0.25, 0.25, 0.5608], ["O", "4f", 0.75, 0.25, 0.2947], ["Se", "2c", 0.25, 0.25, 0.896]], "relaxed_in": "r²SCAN", "starting_structure": "a calculated one from the Open Quantum Materials Database"}, "ground_state": {"method": "r²SCAN", "program": "our DFT code", "energy_above_hull_meV_per_atom": 11, "magnetic_order": "antiferromagnetic"}, "notes_on_the_results": {"notes": ["The remaining notes are on the crystal's structure and ground state.", "Without a U, the gap in r²SCAN of a compound with moments on an open d shell can be several times too narrow."]}, "run_times": {"this_property": ["Our DFT code, r²SCAN single point with Bader charges (32 atoms, 100 k-points, spin-polarised): 47 s on 16 vCPUs (Intel Xeon)."]}}